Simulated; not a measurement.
{"formula": "MgV2O6", "space_group": "C2/m", "property": "relaxed structure and ground state", "method": {"name": "r²SCANh", "program": "dft", "in_general": "The crystal is relaxed with density functional theory in a plane-wave PAW code, using r²SCANh, a hybrid of r²SCAN with a tenth of exact exchange, with spin. DFT starts from a learned potential's guess (PET-MAD or PET-OMat) where that lies near the starting structure, and from the starting structure too where the guess goes far. A few collinear magnetic orders are tried wherever a moment survives, and the relaxation keeps the starting symmetry unless such an order lowers it. All this is at 0 K, for perfectly ordered crystals, without zero-point energy, spin–orbit coupling, a Hubbard U or long-range dispersion forces. Here r²SCAN relaxes each crystal first and searches its magnetic orders. r²SCANh then relaxes it again on a coarser k-mesh, and its energy is corrected to the usual mesh by the change that r²SCAN shows between the two. That leaves an error of about 2 meV per atom in an insulator, and up to 20 in a metal. Where both functionals give a crystal no moments and a gap of over 0.15 eV, and r²SCAN shows that the coarser mesh displaces its structure, that is corrected in the same way."}, "caution": "Some of these results are doubtful; see the notes after them.", "structure": {"cell": {"a": 9.293, "b": 3.434, "c": 6.78, "beta": 110.82}, "sites": [["Mg", "2a", 0, 0, 0], ["V", "4i", 0.1984, 0, 0.6622], ["O", "4i", 0.045, 0, 0.7291], ["O", "4i", 0.3059, 0, 0.4337], ["O", "4i", 0.3499, 0, 0.8849]], "relaxed_in": "r²SCANh", "starting_structure": "a measured one from the Crystallography Open Database", "before_relaxation": {"space_group": "C2/m", "cell": {"a": 9.279, "b": 3.502, "c": 6.731, "beta": 111.77}, "sites": [["Mg", "2a", 0, 0, 0], ["V", "4i", 0.1949, 0, 0.6564], ["O", "4i", 0.0393, 0, 0.7236], ["O", "4i", 0.307, 0, 0.4348], ["O", "4i", 0.3483, 0, 0.8867]]}}, "values": {"volume_Å3_per_atom": 11.24, "density_g_per_cm3": 3.65, "band_gap_eV": 3.95, "least_direct_gap_eV": 3.96, "magnetic_order": "none"}, "measured": ["Measured at an unlisted temperature: a = 9.279 Å, b = 3.502 Å, c = 6.731 Å and β = 111.77° (Ng and Calvo, Canadian Journal of Chemistry 50, 3619, 1972; COD 1522587). The relaxed volume is 0.4% smaller. In the measured cell, the relaxed fractional coordinates put every atom within 0.06 Å of its measured place."], "notes_on_the_results": {"notes": ["Relaxed MgV₂O₆: space group C2/m, 9 atoms in the primitive cell, 11.24 Å³ per atom, 3.65 g/cm³", "Neighbours: Mg has 6 O (2 at 2.02 and 4 at 2.17 Å) [MgO₆ octahedron, angles 76 to 104°]. V has 5 O (4 at 1.64 to 1.83 and 1 at 2.12 Å) [distorted VO₅ square pyramid; 1 more O at 2.81 Å]. O1 has 1 V at 1.64 Å and 1 Mg at 2.02 Å. O2 has 3 V (2 at 1.83 and 1 at 2.12 Å, the nearest two 139° apart). O3 has 1 V at 1.66 Å and 2 Mg at 2.17 Å. The shortest V–V distance is 3.19 Å, Mg–V 3.39 Å and Mg–Mg 3.43 Å.", "DFT ends in this structure from the starting structure. From a learned potential's guess it ends in another form, which isn't clearly lower. The other start was tried in r²SCAN alone.", "Formation energy: −2.670 eV per atom, from hcp Mg (space group P6_3/mmc), bcc V (space group Im-3m) and O₂ molecules.", "Magnetism: no moments.", "r²SCAN had relaxed the crystal to 11.24 Å³ per atom.", "Band gap (r²SCANh): 3.95 eV, indirect, from a point near k = (0.42, 0.35, 0.36) to a point near k = (0.61, 0.42, −0.47). At their nearest, the two edges' k-points lie 0.28 Å⁻¹ apart. The least direct gap is 3.96 eV, at a point near k = (0.48, 0.41, −0.59). On this structure r²SCAN's gap is 3.09 eV, and its least direct gap is 3.11 eV. Here k is in the reciprocal axes of the conventional cell."]}, "run_times": {"this_calculation": ["r²SCAN single point, 6 runs (9 atoms): from 4 s (30 k-points) to 10 s (480 k-points) on 4 vCPUs (AMD EPYC), summing to 49 s.", "r²SCAN relaxation, 3 runs (9 atoms): from 6 s (72 k-points, 6 steps) to 10 s (108 k-points, 6 steps) on 4 vCPUs (AMD EPYC), summing to 24 s.", "r²SCANh relaxation (9 atoms, 30 k-points, 8 steps): 18 s on 16 vCPUs (Intel Xeon).", "r²SCAN single point with band energies, 3 runs (9 atoms, 120 k-points): from 4 s (bands at 15 k-points) to 8 s (bands at 166 k-points) on 4 vCPUs (AMD EPYC), summing to 17 s.", "r²SCANh single point with band energies (9 atoms, 60 k-points, bands at 5 k-points): 9 s on 16 vCPUs (Intel Xeon).", "Together these used 13 vCPU-minutes."]}}